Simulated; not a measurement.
{"series": "Binding of C₂H₃O₂⁻, to give Mn(II) with n × acetate, at a net charge of +2 − n", "what_changes": "the number of ligands, n", "about": "These values are gathered from the members' own records, and the series may have further members that aren't given here. A pair of members is compared in the methods that have both. The methods disagree on it if two put it in opposite orders, each by more than any stated margin, and it's otherwise too close to tell if one is within that margin. Signs are counted likewise. A percentage is null where the mean size is within the margin. Agreement between methods doesn't show that they're right.", "quantities": [{"quantity": "log₁₀ K of binding, with 12 outer waters", "methods_and_checks": ["Single points in def2-TZVPD and SMD water, with any CCSD(T) in a local approximation (DLPNO) and near its basis limit, on B3LYP-D4's structures and vibrations of the lowest forms that a learned potential proposed, at 25 °C. Any CCSD(T) has ωB97M-V's outer waters. All methods share their arrangements, which scatter by about 6 kJ/mol a solute, so small differences between members may be chance. Against 553 binding constants that were measured, or follow from measured constants, ωB97M-V's values with 12 outer waters were 2.5 powers of ten off on average (50% of their mean size), with a mean error of +1.8. The other methods' average misses were: PBE0-D3(BJ) 3.3, r²SCAN-D4 2.9, CCSD(T) 2.5 (on 131). Between like-charged cases that differ only in the ion or the ligand, the 2741 changes were off by 67% of their measured mean size, and 92% of the 1754 of a power of ten or more had the right sign. Within one oxidation state, the 2708 changes were off by 67% of their measured mean size, and 92% of the 1736 of a power of ten or more had the right sign. The check of ωB97M-V, whose marks were 2 powers of ten, 50% and 85%, was missed."], "members": [{"member": "n = 1", "note": "[Mn(H₂O)₆]²⁺ + C₂H₃O₂⁻ ⇌ [Mn(C₂H₃O₂)(H₂O)₄]⁺ + 2 H₂O. Its record lists a doubt.", "ωB97M-V": 0.7, "PBE0-D3(BJ)": 2.0, "r²SCAN-D4": 1.0}, {"member": "n = 2", "note": "[Mn(C₂H₃O₂)(H₂O)₄]⁺ + C₂H₃O₂⁻ ⇌ [Mn(C₂H₃O₂)₂(H₂O)₃] + H₂O. Its record lists a doubt.", "ωB97M-V": 3.0, "PBE0-D3(BJ)": 3.2, "r²SCAN-D4": 2.7}], "agreement": {"margin": 0.5, "all methods": {"on_each_member's_sign": {"agree": 2, "disagree": 0}, "on_each_pair's_order": {"agree": 1, "disagree": 0}}, "PBE0-D3(BJ) against ωB97M-V": {"on_each_member's_sign": {"agree": 2, "disagree": 0}, "on_each_pair's_order": {"agree": 1, "disagree": 0}, "mean_difference": 0.75, "mean_absolute_difference_as_percent_of_the_mean_size": 40.5, "mean_absolute_difference_in_changes_between_members_as_percent_of_their_mean_size": 47.8}, "r²SCAN-D4 against ωB97M-V": {"on_each_member's_sign": {"agree": 2, "disagree": 0}, "on_each_pair's_order": {"agree": 1, "disagree": 0}, "mean_difference": 0.0, "mean_absolute_difference_as_percent_of_the_mean_size": 16.2, "mean_absolute_difference_in_changes_between_members_as_percent_of_their_mean_size": 26.1}}}, {"quantity": "log₁₀ K of binding, with no outer waters", "methods_and_checks": ["Single points in def2-TZVPD and SMD water, with any CCSD(T) in a local approximation (DLPNO) and near its basis limit, on B3LYP-D4's structures and vibrations of the lowest forms that a learned potential proposed, at 25 °C. Each species' form was chosen by ωB97M-V, allowing for outer waters, and so needn't be its lowest without them, or in another method. Against 553 binding constants that were measured, or follow from measured constants, ωB97M-V's values with no outer waters were 9.3 powers of ten off on average (185% of their mean size), with a mean error of +9.3. The other methods' average misses were: PBE0-D3(BJ) 10.0, r²SCAN-D4 10.1, LC-ωPBE-D3(BJ) 10.4, CCSD(T) 9.1 (on 188). Between like-charged cases that differ only in the ion or the ligand, the 2741 changes were off by 121% of their measured mean size, and 93% of the 1754 of a power of ten or more had the right sign. Within one oxidation state, the 2708 changes were off by 120% of their measured mean size, and 93% of the 1736 of a power of ten or more had the right sign. The check of ωB97M-V, whose marks were 2 powers of ten, 50% and 85%, was missed."], "members": [{"member": "n = 1", "note": "[Mn(H₂O)₆]²⁺ + C₂H₃O₂⁻ ⇌ [Mn(C₂H₃O₂)(H₂O)₄]⁺ + 2 H₂O. Its record lists a doubt.", "ωB97M-V": 6.7, "PBE0-D3(BJ)": 6.7, "r²SCAN-D4": 6.9, "LC-ωPBE-D3(BJ)": 7.1}, {"member": "n = 2", "note": "[Mn(C₂H₃O₂)(H₂O)₄]⁺ + C₂H₃O₂⁻ ⇌ [Mn(C₂H₃O₂)₂(H₂O)₃] + H₂O. Its record lists a doubt.", "ωB97M-V": 5.7, "PBE0-D3(BJ)": 6.1, "r²SCAN-D4": 6.7, "LC-ωPBE-D3(BJ)": 5.6}], "agreement": {"margin": 0.5, "all methods": {"on_each_member's_sign": {"agree": 2, "disagree": 0}, "on_each_pair's_order": {"agree": 0, "disagree": 0, "too_close_to_tell": 1}}, "PBE0-D3(BJ) against ωB97M-V": {"on_each_member's_sign": {"agree": 2, "disagree": 0}, "on_each_pair's_order": {"agree": 1, "disagree": 0}, "mean_difference": 0.2, "mean_absolute_difference_as_percent_of_the_mean_size": 3.2, "mean_absolute_difference_in_changes_between_members_as_percent_of_their_mean_size": 40.0}, "r²SCAN-D4 against ωB97M-V": {"on_each_member's_sign": {"agree": 2, "disagree": 0}, "on_each_pair's_order": {"agree": 0, "disagree": 0, "too_close_to_tell": 1}, "mean_difference": 0.6, "mean_absolute_difference_as_percent_of_the_mean_size": 9.7, "mean_absolute_difference_in_changes_between_members_as_percent_of_their_mean_size": 80.0}, "LC-ωPBE-D3(BJ) against ωB97M-V": {"on_each_member's_sign": {"agree": 2, "disagree": 0}, "on_each_pair's_order": {"agree": 1, "disagree": 0}, "mean_difference": 0.15, "mean_absolute_difference_as_percent_of_the_mean_size": 4.0, "mean_absolute_difference_in_changes_between_members_as_percent_of_their_mean_size": 50.0}}}, {"quantity": "the product's shortest bond from the centre to that ligand, in Å", "methods_and_checks": ["B3LYP-D4 in C-PCM water, with no outer waters. Each species' form was chosen by ωB97M-V, allowing for outer waters, and so needn't be its lowest without them, or in another method."], "members": [{"member": "n = 1", "note": "In [Mn(C₂H₃O₂)(H₂O)₄]⁺.", "B3LYP-D4": 2.223}, {"member": "n = 2", "note": "In [Mn(C₂H₃O₂)₂(H₂O)₃].", "B3LYP-D4": 2.109}]}]}